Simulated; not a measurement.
{"material": "amorphous Pb₅₀Zr₅₀ oxide", "nominal_atomic_percent": {"O": 60.0, "Pb": 20.0, "Zr": 20.0}, "how_its_cells_were_made": "The learned potential PET-MAD-S 1.6 cooled 6 melts of about 100 atoms (starting temperature 3700 to 4400 K) at 82 to 97 K/ps, with its pressure corrected to DFT's, to 45% of their starting temperature, and then to 300 K in a few ps. VASP, in r²SCAN+rVV10 without spin, then relaxed each glass's atoms and volume at 0 K. Springs kept the hot anions from pairing. So fast a quench leaves more disorder than a real glass has, and the composition may really crystallise or unmix.", "cell": "Number 2 of 6. One cell's values scatter about the glass's.", "atoms_in_the_cell": {"O": 60, "Pb": 20, "Zr": 20}, "structure": {"method": "A learned potential's quench, last relaxed in r²SCAN+rVV10 by our DFT code.", "cubic_cell_side_angstrom": 11.752, "positions_angstrom": {"O": [[2.16, 9.5, 3.04], [10.93, 9.91, 5.86], [2.32, 6.89, 2.3], [5.29, 10.51, 1.57], [6.42, 8.44, 11.32], [8.65, 8.84, 7.94], [0.05, 8.96, 8.18], [0.33, 4.95, 2.41], [5.8, 3.08, 3.11], [4.19, 6.68, 10.15], [3.33, 5.86, 4.82], [0.76, 10.3, 10.83], [10.48, 2.74, 3.51], [8.16, 3.28, 1.35], [11.37, 2.6, 9.06], [2.34, 11.38, 0.87], [6.42, 10.23, 9.27], [6.1, 1.06, 6.81], [7.37, 6.73, 5.96], [6.37, 6.11, 3.5], [4.42, 0.18, 10.6], [5.61, 4.32, 5.83], [11.2, 9.11, 2.62], [4.68, 8.15, 4.39], [4.62, 7.2, 0.99], [7.85, 7.05, 9.91], [2.77, 3.15, 9.05], [10.89, 2.31, 0.96], [2.82, 9.47, 8.53], [8.79, 4.92, 3.24], [4.62, 6.86, 7.23], [1.23, 2.68, 6.57], [1.6, 11.34, 5.44], [3.85, 1.8, 5.39], [2.15, 5.41, 0.07], [3.62, 9.34, 11.13], [2.64, 0.14, 8.11], [1.63, 1.06, 10.42], [8.4, 3.5, 8.2], [1.83, 8.73, 5.89], [10.68, 11.21, 0.91], [7.54, 6.23, 0.86], [10.02, 10.07, 9.73], [1.87, 6.17, 7.71], [0.29, 11.56, 3.1], [1.63, 7.48, 10.03], [6.91, 4.63, 10.28], [10.18, 6.41, 1.54], [10.02, 4.56, 11.48], [11.75, 11.68, 8.0], [7.88, 2.34, 5.1], [5.36, 4.72, 0.72], [9.66, 8.46, 11.52], [8.7, 0.37, 2.78], [0.81, 8.21, 0.58], [10.71, 6.7, 9.88], [8.84, 0.17, 7.95], [6.06, 0.48, 4.06], [0.51, 7.47, 4.23], [7.68, 10.73, 11.49]], "Pb": [[9.42, 3.9, 5.09], [4.41, 11.51, 6.22], [0.71, 5.08, 9.97], [8.89, 9.87, 1.5], [2.63, 4.64, 2.12], [8.52, 3.05, 10.8], [6.26, 3.77, 8.32], [6.84, 0.61, 8.91], [7.97, 0.09, 5.07], [5.91, 8.29, 2.35], [0.16, 7.17, 6.63], [3.57, 11.33, 2.7], [10.94, 0.55, 10.58], [6.72, 1.14, 1.91], [9.98, 2.11, 7.42], [1.7, 1.74, 4.64], [8.71, 6.53, 7.83], [8.43, 7.02, 3.97], [3.38, 2.36, 11.05], [3.04, 4.32, 6.8]], "Zr": [[0.46, 9.83, 4.33], [5.53, 10.25, 11.32], [0.74, 10.26, 1.25], [3.22, 7.47, 8.56], [10.28, 4.16, 1.82], [6.76, 4.6, 2.09], [2.82, 7.35, 0.07], [1.38, 1.82, 8.41], [0.17, 7.1, 2.26], [10.05, 10.29, 7.7], [10.56, 1.04, 2.41], [1.44, 10.39, 7.26], [2.67, 10.95, 10.22], [9.24, 6.46, 11.44], [2.75, 7.67, 4.21], [11.52, 8.55, 10.25], [5.41, 6.35, 5.44], [5.96, 6.28, 11.22], [8.05, 9.17, 9.99], [5.79, 2.45, 5.01]]}}, "density": {"method": "The volume that VASP's r²SCAN+rVV10 gave after the learned potential's quench.", "known_error": "It was 4% from the measured density (root mean square) in 45 oxide glasses and dense films.", "g_per_cm3": 7.09}, "thermal_conductivity": {"method": "Calculated by the harmonic theory of Allen and Feldman, in r²SCAN+rVV10 without spin, by our plane-wave PAW DFT code. That relaxed the cell's atoms again at its volume, to 0.003 eV/Å, and found its force constants by perturbation theory, at 500 eV and Γ. They were interpolated to 4×4×4 wavevectors, with the long-ranged forces of the Born charges. A mode's diffusivity sums its couplings to the others by the heat flux, and we gave that sum's delta function a Gaussian's standard deviation of 0.92 meV, which is four spacings of the lower half of the modes. The modes have Bose–Einstein statistics, and the structure is frozen at every temperature. Anharmonicity, the long free paths of sound waves, any electrons' heat and a film's interfaces are left out.", "known_error": "It usually reads low, and it failed its check on films. For about 55 bulk oxide glasses at room temperature, it gave a median 0.8 of the measured value, and 0.65 to 1.1 for eight in ten. About a quarter of those were measured as diffusivities, which we multiplied by our own heat capacities. For 19 oxide and nitride films the median was 0.8 too, but that range was 0.5 to 1.6, and it predicted the changes between one laboratory's films no better than assuming none. In–Zn and In–Ga–Zn oxides read 0.45 to 0.75, and no oxide of Hf or Zr could be checked. Other temperatures are nearly unchecked, and the cold values can be much lower still, as Si₃N₄'s was at 100 K.", "at_300_k_w_per_m_k": 0.572, "along_x_y_and_z_at_300_k_w_per_m_k": [0.587, 0.518, 0.611], "by_temperature_w_per_m_k": {"100 K": 0.279, "150 K": 0.395, "200 K": 0.478, "250 K": 0.534, "300 K": 0.572, "400 K": 0.617, "500 K": 0.641, "600 K": 0.655}}, "dielectric_response": {"method": "Perturbation theory in r²SCAN+rVV10 by our DFT code, on a shifted 2×2×2 mesh, with the ions' part from the harmonic modes at Γ. One soft mode can dominate that part in a cell.", "known_error": "These weren't themselves checked against measurements. In 356 oxide cells both constants were a median 2% above those of a method in VASP, whose static constant erred by about 25% against measured oxides. That one was 1.6 to 1.8 times too high for five of nine films with much La or Zr, and only 0.4 to 0.6 of the four highest measured constants, those of Nb₂O₅, SrTa₂O₆, LaLuO₃ and a bismuth borate.", "electronic_dielectric_constant": 5.05, "static_dielectric_constant": 26.5, "mean_born_charges_e": {"O": -2.7, "Pb": 2.98, "Zr": 5.12}}, "run_times": ["r²SCAN+rVV10 relaxation, perturbation theory with a field and Allen–Feldman sums in our DFT code (100 atoms): 803 s on 16 vCPUs (AMD EPYC)."]}